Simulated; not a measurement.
{"formula": "YScMg2Ag4", "space_group": "R-3m", "property": "surface energy and work function", "of": {"face": "(0 0 0 1)", "terminations": ["Y, with Ag at 1.13 Å beneath it as cut", "Ag, with Mg at 0.91 Å beneath it as cut"]}, "method": {"name": "r²SCAN on a slab", "program": "dft", "known_error": "In our r²SCAN tests, work functions were 0.2 eV too low on average and up to 0.7 (37 faces of 16 crystals), and five elements' mean surface energies within 21% of measurement; compounds' are untested."}, "notes": ["The surface stress is rough: in our test on one face of a metal, it went from 0.8 to 1.9 N/m with the mesh and the thickness.", "The cut breaks 19.9 Y–Ag (3.00 to 3.05 Å), 14.9 Y–Mg (3.45 Å) and 10.0 Mg–Ag (3.17 Å) bonds per nm², for the two new faces together.", "The slab's two sides differ, so its energy and stress are their means, and any pair of numbers is in the order of the terminations.", "The slab is bare and stoichiometric. A learned potential (PET-OMat) chose its cut and starting positions, from which r²SCAN relaxed it, with its middle held. A reconstruction may have been missed, and no other thickness was tried."], "values": {"mean_surface_energy_J_per_m2": 1.14, "work_function_eV": [2.64, 3.6], "mean_tensile_surface_stress_averaged_over_directions_N_per_m": 1.5, "outer_atoms_move_out_from_slab_middle_A": [{"Y": -0.05}, {"Ag": -0.23}]}, "structure": {"cell": {"a": 4.816, "c": 23.899}, "sites": [["Y", "3a", 0, 0, 0], ["Sc", "3b", 0, 0, 0.5], ["Mg", "6c", 0, 0, 0.2478], ["Ag", "6c", 0, 0, 0.1278], ["Ag", "6c", 0, 0, 0.3806]], "relaxed_in": "r²SCAN", "starting_structure": "a calculated one from the Alexandria database", "slab": {"atoms": 16, "thickness_A": 15.9, "surface_cell": {"a": 4.82, "b": 4.82, "gamma": 120.0}}}, "ground_state": {"method": "r²SCAN", "program": "dft", "energy_above_hull_meV_per_atom": 4, "magnetic_order": "none"}, "notes_on_the_results": {"notes": ["Another cut of this face gives 1.15 J/m², as the mean of its two sides."]}, "run_times": {"this_property": ["The learned potential PET-OMat, first guess at the structure, which DFT may not use (8 atoms): 8 s on 4 vCPUs (AMD EPYC).", "The learned potential PET-OMat, screening and relaxations of candidate slabs, 3 runs (at most 112 atoms): from 22 s (1 face) to 2.2 min (15 faces) on 16 vCPUs, summing to 3.5 min.", "r²SCAN relaxation in a fixed cell, 5 runs (cell with vacuum): from 29 s (16 atoms, 64 k-points, 4 steps) to 3.4 min (48 atoms, 24 k-points, 6 steps) on 16 vCPUs, summing to 7.2 min.", "r²SCAN single point, 10 runs: from 11 s (16 atoms, 144 k-points, cell with vacuum) to 1.8 min (40 atoms, 48 k-points, cell with vacuum) on 16 vCPUs, summing to 9.5 min.", "Together these used 5.4 vCPU-hours.", "These runs were for 5 cuts of its faces together."]}}